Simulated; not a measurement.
{"formula": "Ba2Ge2Se5", "space_group": "Pnma", "property": "lattice thermal conductivity", "of": {"temperature_K": 600}, "method": {"name": "the phonons' Boltzmann equation with three-phonon, four-phonon and isotope scattering, and wave-like tunnelling between branches, on forces from r²SCAN+rVV10", "program": "The DFT code, phono3py 4.13 and FourPhonon 1.3, with our own scripts for the force constants", "known_error": "In our test of r²SCAN near 300 K on 7 crystals with such strongly damped phonons, it was typically a factor of 1.4 from the measured value, and mostly too low."}, "notes": ["The crystal is taken as perfectly ordered, and any mixing of its elements on one kind of site, as in a solid solution, would usually lower the conductivity, and greatly if their masses differ widely.", "The conductivity is a mean over directions, for the perfect lattice as it is at 0 K, whether or not that survives to this temperature.", "The force constants were fitted to the forces in 40 randomly displaced supercells, with Born charges found by perturbation theory with r²SCAN.", "The strongest bonds set the cubic forces' share, which says little of a loosely held atom.", "The carriers' medians are weighted by the heat that each mode carries, and that of the free path needn't be the product of the other two. These medians follow whichever modes still carry the heat, so more scattering can raise them.", "Branches are counted from the lowest at each wavevector.", "The phonons' mesh has 125 wavevectors, and a listed mode's share of the heat is that of all its equivalent wavevectors together. The modes nearest Γ also stand for the longer waves that the mesh misses, so their shares, and those of the lowest frequencies, depend on the mesh.", "Tunnelling between branches is in the conductivity, and is left out of the shares of the heat and of the medians.", "An element's sites are numbered in the order in which the structure lists them.", "Wavevectors q are in the reciprocal axes of the conventional cell.", "The remaining notes are on the crystal's structure and ground state.", "The gap in r²SCAN+rVV10 is typically 20 to 30% too narrow, by our tests."], "caution": "Some of these results are doubtful; see the notes after them.", "structure": {"cell": {"a": 12.621, "b": 9.147, "c": 9.167}, "sites": [["Ba", "8d", 0.1771, 0.0052, 0.1221], ["Ge", "4c", 0.4021, 0.25, 0.319], ["Ge", "4c", 0.464, 0.25, 0.9729], ["Se", "4c", 0.0058, 0.25, 0.9709], ["Se", "4c", 0.2216, 0.25, 0.387], ["Se", "4c", 0.2822, 0.25, 0.8807], ["Se", "8d", 0.059, 0.543, 0.6742]], "relaxed_in": "r²SCAN+rVV10", "starting_structure": "a calculated one from the Materials Project"}, "values": {"conductivity_W_per_m_K": 0.55, "conductivity_by_axis_W_per_m_K": {"a": 0.58, "b": 0.52, "c": 0.56}, "isotopically_pure_conductivity_W_per_m_K": 0.56, "conductivity_in_100_nm_grains_W_per_m_K": 0.49, "conductivity_by_axis_within_one_100_nm_grain_W_per_m_K": {"a": 0.51, "b": 0.47, "c": 0.49}, "frequency_below_which_heat_is_carried_in_100_nm_grains_cm-1": {"50%": 27, "90%": 69}, "percent_of_heat_by_the_lowest_three_branches_in_100_nm_grains": 66, "lattice_thermal_diffusivity_mm2_per_s": 0.4, "isochoric_heat_capacity_MJ_per_m3_K": 1.39, "heat_carriers": {"median_free_path_nm": 11, "median_speed_km_per_s": 1.7, "median_lifetime_ps": 5.8, "percent_of_heat_capacity_that_carries_half_the_heat": 0.72}, "frequency_below_which_heat_is_carried_cm-1": {"50%": 26, "90%": 64}, "percent_of_heat_by_frequency_cm-1": {"0 to 20": 32, "20 to 30": 29, "30 to 40": 18, "40 to 50": 5, "50 to 60": 4, "60 to 70": 3, "70 to 80": 2, "80 to 90": 2, "over 90": 4}, "percent_of_heat_by_branch": {"1": 28, "2": 17, "3": 25, "4": 5, "5": 4, "6": 2, "7 to 108": 18}, "modes_that_carry_the_most_heat": [{"branch": 3, "at": "q = (0, 0, 1/5)", "equivalent_wavevectors": 2, "frequency_cm-1": 20, "speed_km_per_s": 2.6, "lifetime_ps": 19, "percent_of_heat": 4.5}, {"branch": 3, "at": "q = (1/5, 0, 0)", "equivalent_wavevectors": 2, "frequency_cm-1": 18, "speed_km_per_s": 3.2, "lifetime_ps": 21, "percent_of_heat": 4.4}, {"branch": 3, "at": "q = (0, 1/5, 0)", "equivalent_wavevectors": 2, "frequency_cm-1": 22, "speed_km_per_s": 2.8, "lifetime_ps": 14, "percent_of_heat": 3.7}, {"branch": 3, "at": "q = (1/5, 0, 1/5)", "equivalent_wavevectors": 4, "frequency_cm-1": 26, "speed_km_per_s": 2.7, "lifetime_ps": 8.3, "percent_of_heat": 3.1}, {"branch": 1, "at": "q = (1/5, 0, 1/5)", "equivalent_wavevectors": 4, "frequency_cm-1": 15, "speed_km_per_s": 1.7, "lifetime_ps": 19, "percent_of_heat": 3.0}, {"branch": 1, "at": "q = (1/5, 1/5, 0)", "equivalent_wavevectors": 4, "frequency_cm-1": 17, "speed_km_per_s": 1.8, "lifetime_ps": 18, "percent_of_heat": 2.9}, {"branch": 3, "at": "q = (1/5, 1/5, 0)", "equivalent_wavevectors": 4, "frequency_cm-1": 27, "speed_km_per_s": 2.8, "lifetime_ps": 6.7, "percent_of_heat": 2.8}, {"branch": 1, "at": "q = (0, 1/5, 1/5)", "equivalent_wavevectors": 4, "frequency_cm-1": 13, "speed_km_per_s": 1.2, "lifetime_ps": 29, "percent_of_heat": 2.4}], "heat_capacity_weighted_anharmonic_linewidth_percent_of_frequency": 4.7, "cubic_forces_at_classical_thermal_displacements_percent_of_harmonic": 29, "four_phonon_percent_of_heat_carrying_phonons_scattering": 12, "tunnelling_percent_of_conductivity": 29}, "ground_state": {"method": "r²SCAN+rVV10", "program": "dft", "energy_above_hull_meV_per_atom": 0, "magnetic_order": "none"}, "notes_on_the_results": {"notes": ["The conductivity would be 10% higher without four-phonon scattering, and unchanged in the relaxation-time approximation.", "Our own correction for the longest sound waves, which phono3py's mesh samples poorly, gives 12% of the conductivity.", "The grains' walls are taken to scatter every phonon. The conductivity in grains includes 0.16 W/(m K) of tunnelling, which was calculated again with the walls' scattering added to the modes' widths. The values by axis within one grain include tunnelling.", "Tunnelling isn't calculated again for the mean values without four-phonon scattering and with one isotope of each element, but is held at 0.16 W/(m K).", "By the fitted force constants, the lowest optical mode at Γ is 32 cm⁻¹, with 50% of its kinetic energy on Se (29% on Se4 and 13% on Se3), 25% on Ba and 25% on Ge (22% on Ge2); and the lowest mode of the waves that double the cell, at q = (1/2, 0, 0), is 22 cm⁻¹, moving the atoms mostly along c, with 48% of its kinetic energy on Se (19% on Se4 and 10% on Se3), 33% on Ba and 19% on Ge (10% on Ge2). Under 40 cm⁻¹ the fit can be off by tens of cm⁻¹, and can hide a weak instability. A mode can be low because its atoms are heavy, so these shares needn't show which atom is held most loosely.", "At 600 K its phonons are strongly damped. Heat then also shifts their frequencies, which is left out, and can change the value by a third or more.", "A separate calculation of its harmonic spectrum, by frozen waves, found no imaginary mode at its own wavevectors."]}, "run_times": {"this_property": ["Drawing of randomly displaced supercells: 3 s on 4 vCPUs (AMD EPYC).", "r²SCAN+rVV10 single point, 44 runs: from 22 s (108 atoms, 2 k-points) to 5.2 min (180 atoms, 2×2×2 k-mesh) on 16 vCPUs, summing to 40 min.", "r²SCAN DFPT permittivity and Born charges with their ground state (36 atoms, 3×3×3 k-mesh, further k-points of its own for the field's response): 89 s on 16 vCPUs (AMD EPYC).", "phono3py and FourPhonon, phonon Boltzmann transport with three-phonon scattering and randomly sampled four-phonon processes, after a fit of force constants to given forces (36 atoms, 125 three-phonon q-points): 6.3 min on 16 vCPUs (Intel Xeon).", "Together these used 13 vCPU-hours."]}}